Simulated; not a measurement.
{"formula": "RbTb2Ag3Te5", "space_group": "Cmcm", "property": "band gap", "method": {"name": "HSE06, without phonons or spin–orbit coupling, but for the values that name the coupling", "program": "our DFT code", "known_error": "In our tests on 80 compounds of Cu or Ag, HSE06 missed the measured gap by 0.35 eV on average, and was usually too narrow."}, "notes": ["Real 4f levels can lie within the gap, and absorb light below it.", "Coordinates of k are in the reciprocal axes of the conventional cell.", "The remaining notes are on the crystal's structure and ground state.", "Tb is calculated as trivalent, with its 4f electrons held in the core, so their moment and levels are left out. Its PAW file is pslibrary's, regenerated with an added f projector that was set by agreement with VASP.", "The ground state's values with spin–orbit coupling are our DFT code's without it, plus the changes that VASP finds in r²SCAN, since our DFT code can't add it with our PAW files that hold 4f electrons in the core."], "caution": "The crystal's structure or ground state is in some doubt; see the notes after the results.", "values": {"band_gap_eV": 1.54, "gap_type": "indirect", "valence_top_at": "Γ", "conduction_bottom_at": "zone-boundary point k = (0, 1, 0)", "least_direct_gap_eV": 1.7, "least_direct_gap_at": "Γ", "band_gap_with_spin_orbit_eV": 1.36, "least_direct_gap_with_spin_orbit_eV": 1.52}, "structure": {"cell": {"a": 4.531, "b": 15.961, "c": 18.348}, "sites": [["Rb", "4c", 0, 0.0566, 0.25], ["Ag", "4c", 0, 0.3351, 0.25], ["Ag", "8f", 0, 0.4154, 0.5286], ["Tb", "8f", 0, 0.1909, 0.5948], ["Te", "4c", 0, 0.7365, 0.25], ["Te", "8f", 0, 0.1746, 0.0728], ["Te", "8f", 0, 0.4397, 0.1234]], "relaxed_in": "r²SCAN+rVV10", "starting_structure": "a measured one from the Crystallography Open Database"}, "ground_state": {"method": "r²SCAN+rVV10", "program": "our DFT code", "energy_above_hull_meV_per_atom": 0, "band_gap_eV": 1.18, "band_gap_with_spin_orbit_eV": 1.0, "magnetic_order_without_4f_moments": "none"}, "notes_on_the_results": {"notes": ["The gap with spin–orbit coupling is HSE06's, less the 0.18 eV that the coupling takes from the gap in VASP's r²SCAN on this structure. That is only an estimate, and may be too wide, since VASP's band edges weren't searched for. The least direct gap with it is estimated in the same way. The coupling can't be added in our DFT code, since our PAW files with 4f electrons in the core are only scalar-relativistic.", "The remaining notes are on the crystal's structure and ground state.", "The ground state's band edges weren't searched for again with spin–orbit coupling, so its gap with that may be too wide."]}, "run_times": {"this_property": ["Our DFT code, HSE06 single point with band energies (22 atoms, 24 k-points, bands at 4 k-points): 7.2 min on 32 vCPUs (AMD EPYC)."]}}